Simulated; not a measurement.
{"formula": "Sr2SnGeN", "space_group": "P2_1/m", "property": "Bader charges", "method": {"name": "r²SCAN+rVV10, with Bader's analysis of the density", "program": "our DFT code", "known_error": "In our tests on over 100 crystals, our DFT code's and VASP's mean charges of an element differed by 0.01 e in the median, and by about 0.3 e at most, in perchlorates, where our DFT code's match a calculation with all the electrons."}, "notes": ["A Bader charge is not an oxidation state: in a salt it's usually smaller, and in an alloy it also counts how the atoms share the space.", "Our own script averages the atoms' charges, and gives any maximum of the density on a bond between two like atoms of a non-metal or metalloid to those atoms.", "Electrons between the atoms, as in an electride, count as an atom's unless the density has a maximum there.", "The values leave out spin–orbit coupling."], "structure": {"cell": {"a": 6.903, "b": 4.157, "c": 9.313, "beta": 110.3}, "sites": [["Sr", "2e", 0.2033, 0.25, 0.4653], ["Sr", "2e", 0.2184, 0.25, 0.861], ["Sn", "2e", 0.7082, 0.25, 0.8243], ["Ge", "2e", 0.5356, 0.25, 0.2883], ["N", "2e", 0.8213, 0.25, 0.3351]], "relaxed_in": "r²SCAN+rVV10", "starting_structure": "a calculated one from the Alexandria database"}, "values": {"mean_charges_e": {"Sr": 1.4, "Sn": -0.82, "Ge": -0.23, "N": -1.75}, "mean_basin_volumes_Å3": {"Sr": 19.9, "Sn": 41.5, "Ge": 24.3, "N": 19.6}}, "ground_state": {"method": "r²SCAN+rVV10", "program": "our DFT code", "energy_above_hull_meV_per_atom": 55, "magnetic_order": "none"}, "run_times": {"this_property": ["Our DFT code, r²SCAN+rVV10 single point with Bader charges (10 atoms, 360 k-points): 23 s on 16 vCPUs (AMD EPYC)."]}}